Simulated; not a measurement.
{"formula": "Ba4Au3Ge20", "space_group": "Pm-3n", "property": "sound speeds, the Debye temperature, and rough estimates of the thermal conductivity", "method": {"name": "Christoffel's equation for sound, starting from the crystal as relaxed in PBE+D3", "program": "dft", "run_in": "PBE+D3", "by_quantity": ["Debye temperature, longitudinal speed of sound, transverse speed of sound: PBE+D3, from the elastic constants"], "in_general": "The elastic constants, from strained cells in the ground state's own method, give the speeds and the Debye temperature. Cahill's model gives the conductivity of a glass, and Slack's formula a rough one for the crystal, with no scattering calculated and the anharmonicity guessed from Poisson's ratio. In our test on 51 measured crystals, with r²SCAN's elastic constants, Slack's was typically off by a factor of 2.6, either way. The ground state's own program gives the stresses. Our own scripts fit the elastic constants to them, and apply the published formulas."}, "caution": "Some of these results are doubtful; see the notes after them.", "structure": {"cell": {"a": 10.83}, "sites": [["Ba", "2a", 0, 0, 0], ["Ba", "6c", 0.25, 0, 0.5], ["Au", "6d", 0.25, 0.5, 0], ["Ge", "16i", 0.1832, 0.1832, 0.1832], ["Ge", "24k", 0, 0.1165, 0.309]], "relaxed_in": "PBE+D3", "starting_structure": "a calculated one from the Materials Project"}, "values": {"longitudinal_sound_speed_of_a_polycrystal_in_km/s": 3.76, "shear_sound_speed_of_a_polycrystal_in_km/s": 1.92, "Debye_mean_of_the_sound_speeds_in_km/s": 2.14, "highest_sound_speed_in_any_direction_in_km/s": 3.9, "lowest_sound_speed_in_any_direction_in_km/s": 1.66, "acoustic_impedance_of_a_polycrystal_in_MRayl": 25.5, "Debye_temperature_from_the_elastic_constants_in_K": 222, "least_lattice_thermal_conductivity_at_300_K_by_Cahill's_model_in_W/(m_K)": 0.49, "lattice_thermal_conductivity_at_300_K_by_Slack's_formula_in_W/(m_K)": null}, "notes_on_the_results": {"notes": ["Sound, from the elastic constants by the DFT code's PBE+D3: in a polycrystal 3.76 km/s lengthwise and 1.92 in shear, from a bulk modulus of 62.7 GPa, a shear modulus of 24.9 GPa and a density of 6.78 g/cm³. Its acoustic impedance is 25.5 MRayl.", "The three waves' speeds in km/s are 3.60, 2.11 and 2.11 along a. Over all directions they range from 1.66 to 3.90.", "Debye temperature: 222 K, from a mean speed of 2.14 km/s, which is over the single crystal's directions and weights the slowest waves most.", "Cahill's model gives 0.49 W/(m K) at 300 K for the conductivity that its lattice would have as a glass, which is roughly the least that it could have.", "In PBE+D3 it is a metal, whose electrons carry and scatter heat, so Slack's estimate is left out.", "A strain moves atoms by up to 0.09 Å, so a constant may depend on the strain's size."]}, "run_times": {"this_calculation": ["PBE+D3 relaxation in a fixed cell for the elastic constants (54 atoms, 7×7×7 k-mesh, 7 steps): 16 min on 32 vCPUs (Intel Xeon).", "PBE+D3 relaxation in a fixed cell for the elastic constants, 2 runs (54 atoms, 7×7×7 k-mesh): 2.9 min (2 steps) and 56 min (8 steps) on 16 vCPUs (Intel Xeon).", "PBE+D3 single point for the elastic constants (54 atoms, 7×7×7 k-mesh): 48 s on 16 vCPUs (AMD EPYC).", "Together these used 25 vCPU-hours."]}}